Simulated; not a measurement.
{"material": "amorphous B₆₆K₁₈Si₁₆ oxide", "nominal_atomic_percent": {"B": 27.5, "K": 7.5, "O": 58.33, "Si": 6.67}, "how_its_cells_were_made": "The learned potential PET-MAD-S 1.6 cooled 6 melts of about 100 atoms (starting temperature 3000 to 3400 K) at 83 to 93 K/ps, with its pressure corrected to DFT's, to 45% of their starting temperature, and then to 300 K in a few ps. VASP, in r²SCAN+rVV10 without spin, then relaxed each glass's atoms and volume at 0 K. Springs kept the hot anions from pairing. So fast a quench leaves more disorder than a real glass has, and the composition may really crystallise or unmix.", "cell": "Number 2 of 6. One cell's values scatter about the glass's.", "atoms_in_the_cell": {"B": 27, "K": 7, "O": 58, "Si": 7}, "structure": {"method": "A learned potential's quench, last relaxed in r²SCAN+rVV10 by our DFT code.", "cubic_cell_side_angstrom": 10.865, "positions_angstrom": {"B": [[2.41, 5.85, 5.55], [0.32, 7.62, 9.8], [3.45, 7.21, 3.58], [9.5, 10.81, 3.86], [5.03, 6.53, 1.84], [4.79, 5.42, 5.33], [3.58, 2.69, 9.17], [9.11, 1.56, 2.25], [5.7, 8.09, 3.48], [2.12, 0.8, 6.33], [0.45, 5.16, 4.16], [8.8, 4.9, 10.47], [10.81, 0.82, 7.83], [9.83, 6.12, 8.57], [9.34, 3.91, 3.34], [7.88, 9.17, 4.57], [3.05, 9.5, 0.29], [7.22, 10.15, 9.84], [5.1, 9.1, 9.98], [2.08, 2.9, 0.21], [3.8, 0.18, 9.57], [8.72, 4.47, 6.89], [6.47, 3.8, 9.09], [8.67, 0.82, 0.29], [0.91, 7.24, 3.03], [6.77, 8.24, 8.55], [0.98, 8.17, 0.66]], "K": [[4.9, 10.03, 6.26], [3.48, 3.86, 2.98], [1.88, 0.37, 2.79], [3.56, 6.12, 9.23], [1.03, 3.77, 7.24], [0.85, 8.47, 6.32], [8.54, 7.88, 1.25]], "O": [[8.35, 4.77, 3.7], [6.01, 7.39, 2.33], [3.12, 10.83, 10.74], [1.59, 4.93, 4.83], [7.59, 5.13, 6.48], [8.25, 9.28, 5.88], [9.78, 0.31, 5.12], [9.29, 3.69, 10.12], [10.61, 4.04, 3.8], [5.63, 7.98, 9.23], [8.68, 9.73, 3.57], [3.28, 3.22, 10.38], [3.71, 1.36, 8.89], [0.99, 3.06, 10.16], [5.2, 6.14, 6.51], [4.23, 4.11, 5.6], [5.45, 1.93, 6.53], [10.22, 1.8, 8.58], [10.05, 10.56, 7.53], [10.74, 7.13, 8.56], [6.35, 3.71, 2.34], [2.85, 1.99, 6.05], [1.93, 9.17, 0.98], [4.42, 8.26, 3.89], [1.19, 1.05, 7.38], [10.69, 8.62, 10.58], [6.89, 2.91, 8.18], [0.39, 7.59, 1.84], [8.17, 0.23, 10.07], [7.29, 7.33, 7.7], [7.98, 5.09, 0.69], [0.05, 6.41, 3.77], [2.16, 6.24, 6.75], [2.28, 10.55, 5.68], [6.26, 5.13, 8.76], [3.79, 3.5, 8.07], [7.44, 9.44, 8.67], [1.41, 7.14, 10.48], [6.21, 9.82, 10.67], [6.69, 8.63, 4.27], [8.78, 3.16, 6.63], [10.02, 0.72, 2.87], [8.09, 0.95, 1.51], [6.94, 2.91, 4.9], [4.52, 10.06, 8.99], [5.37, 5.62, 0.86], [9.95, 1.38, 0.25], [3.58, 6.19, 4.76], [4.07, 8.64, 0.03], [6.29, 3.46, 10.44], [5.8, 5.33, 4.3], [2.08, 7.66, 3.6], [9.1, 6.01, 9.74], [9.03, 2.88, 2.5], [9.72, 5.23, 7.53], [1.98, 2.6, 1.46], [3.79, 6.5, 2.36], [7.68, 0.85, 6.62]], "Si": [[7.13, 2.41, 6.55], [8.88, 10.7, 6.42], [4.13, 2.84, 6.57], [6.48, 4.42, 0.88], [6.84, 4.15, 3.88], [10.37, 2.49, 10.02], [6.53, 5.94, 7.36]]}}, "density": {"method": "The volume that VASP's r²SCAN+rVV10 gave after the learned potential's quench.", "known_error": "It was 4% from the measured density (root mean square) in 45 oxide glasses and dense films.", "g_per_cm3": 2.19}, "thermal_conductivity": {"method": "Calculated by the harmonic theory of Allen and Feldman, in r²SCAN+rVV10 without spin, by our plane-wave PAW DFT code. That relaxed the cell's atoms again at its volume, to 0.003 eV/Å, and found its force constants by perturbation theory, at 500 eV and Γ. They were interpolated to 4×4×4 wavevectors, with the long-ranged forces of the Born charges. A mode's diffusivity sums its couplings to the others by the heat flux, and we gave that sum's delta function a Gaussian's standard deviation of 1.9 meV, which is four spacings of the lower half of the modes. The modes have Bose–Einstein statistics, and the structure is frozen at every temperature. Anharmonicity, the long free paths of sound waves, any electrons' heat and a film's interfaces are left out.", "known_error": "It usually reads low, and it failed its check on films. For about 55 bulk oxide glasses at room temperature, it gave a median 0.8 of the measured value, and 0.65 to 1.1 for eight in ten. About a quarter of those were measured as diffusivities, which we multiplied by our own heat capacities. For 19 oxide and nitride films the median was 0.8 too, but that range was 0.5 to 1.6, and it predicted the changes between one laboratory's films no better than assuming none. In–Zn and In–Ga–Zn oxides read 0.45 to 0.75, and no oxide of Hf or Zr could be checked. Other temperatures are nearly unchecked, and the cold values can be much lower still, as Si₃N₄'s was at 100 K.", "cautions": ["Some of these results are doubtful; see the notes after them."], "at_300_k_w_per_m_k": 0.588, "along_x_y_and_z_at_300_k_w_per_m_k": [0.682, 0.513, 0.568], "by_temperature_w_per_m_k": {"100 K": 0.307, "150 K": 0.4, "200 K": 0.475, "250 K": 0.536, "300 K": 0.588, "400 K": 0.67, "500 K": 0.729, "600 K": 0.771}, "notes_on_the_results": {"cautions": ["In this cell, some interpolated modes away from Γ are imaginary, and are left out."]}}, "dielectric_response": {"method": "Perturbation theory in r²SCAN+rVV10 by our DFT code, on a shifted 2×2×2 mesh, with the ions' part from the harmonic modes at Γ. One soft mode can dominate that part in a cell.", "known_error": "These weren't themselves checked against measurements. In 356 oxide cells both constants were a median 2% above those of a method in VASP, whose static constant erred by about 25% against measured oxides. That one was 1.6 to 1.8 times too high for five of nine films with much La or Zr, and only 0.4 to 0.6 of the four highest measured constants, those of Nb₂O₅, SrTa₂O₆, LaLuO₃ and a bismuth borate.", "electronic_dielectric_constant": 2.25, "static_dielectric_constant": 5.11, "mean_born_charges_e": {"B": 2.17, "K": 1.19, "O": -1.55, "Si": 3.27}}, "run_times": ["r²SCAN+rVV10 relaxation, perturbation theory with a field and Allen–Feldman sums in our DFT code (99 atoms): 409 s on 16 vCPUs (AMD EPYC)."]}